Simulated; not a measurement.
{"formula": "WB4", "space_group": "P6_3/mmc", "property": "relaxed structure and ground state", "method": {"name": "rVV10", "program": "VASP 6.6.1", "in_general": "The crystal is relaxed with density functional theory in VASP, a plane-wave PAW code, using rVV10, a nonlocal van der Waals functional, with spin. DFT starts from a learned potential's guess (PET-MAD or PET-OMat) where that lies near the starting structure, and from the starting structure too where the guess goes far. A few collinear magnetic orders are tried wherever a moment survives, and the relaxation keeps the starting symmetry unless such an order lowers it. All this is at 0 K, for perfectly ordered crystals, without zero-point energy, spin–orbit coupling or a Hubbard U. VASP gives the energies, forces and stresses, and our own optimiser moves the atoms and the cell, with the stress corrected for the finite cutoff.", "caveats": ["Two compounds called WB₄ have this group. This is the stoichiometric one, made under high pressure, and a model of the usual one, which is about WB₄.₂, is calculated apart."]}, "values": {"volume_Å3_per_atom": 8.41, "density_g_per_cm3": 8.97, "formation_energy_eV_per_atom": -0.194, "band_gap_eV": 0.0, "magnetic_order": "none"}, "structure": {"cell": {"a": 2.966, "c": 11.037}, "sites": [["W", "2c", "1/3", "2/3", 0.25], ["B", "4f", "1/3", "2/3", 0.046], ["B", "4f", "1/3", "2/3", 0.6101]], "relaxed_in": "rVV10", "starting_structure": "a calculated one from the Open Quantum Materials Database", "before_relaxation": {"space_group": "P6_3/mmc", "cell": {"a": 2.951, "c": 10.999}, "sites": [["W", "2c", "1/3", "2/3", 0.25], ["B", "4f", "1/3", "2/3", 0.0454], ["B", "4f", "1/3", "2/3", 0.6109]]}}, "notes_on_the_results": {"notes": ["Relaxed WB₄: space group P6_3/mmc, 10 atoms in the primitive cell, 8.41 Å³ per atom, 8.97 g/cm³", "Neighbours: W has 8 B (2 at 2.25 and 6 at 2.31 Å) and 6 W at 2.97 Å. B1 has 7 B (1 at 1.72, 3 at 1.85 and 3 at 1.99 Å) and 1 W at 2.25 Å. B2 has 4 B (1 at 1.72 and 3 at 1.85 Å) and 3 W at 2.31 Å.", "Formation energy: −0.194 eV per atom, from bcc W (space group Im-3m) and α-rhombohedral B (space group R-3m).", "Magnetism: no moments survive from a start with parallel spins.", "Band gap (rVV10): none, so it is a metal. Its electrons could fill whole bands, but these overlap the next by at least 0.77 eV. The density of states at the Fermi level, averaged over about 0.1 eV, is 0.09 per eV per atom."]}, "run_times": {"this_calculation": ["The learned potential PET-MAD, first guess at the structure, which DFT may not use (10 atoms): 15 s on 4 vCPUs (AMD EPYC).", "VASP, rVV10 single point, 2 runs (10 atoms): 38 s (72 k-points, spin-polarised, light settings) and 89 s (676 k-points) on 16 vCPUs (AMD EPYC).", "The learned potential PET-OMat, finite-difference Hessian to precondition DFT's relaxation, 2 runs (10 atoms): 9 to 11 s each on 4 vCPUs (AMD EPYC).", "VASP, rVV10 relaxation, 2 runs (10 atoms): 1.9 min (300 k-points, 4 steps) and 2.6 min (676 k-points, 3 steps) on 16 vCPUs (AMD EPYC).", "VASP, rVV10 single point with band energies (10 atoms, 676 k-points, bands at 124 k-points): 2.4 min on 16 vCPUs (AMD EPYC).", "Together these used 2.4 vCPU-hours."]}}